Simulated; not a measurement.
{"material": "amorphous Si₅₀B₂₁La₁₇Sr₁₂ oxide", "nominal_atomic_percent": {"B": 7.81, "La": 6.32, "O": 62.83, "Si": 18.59, "Sr": 4.46}, "how_its_cells_were_made": "The learned potential PET-MAD-S 1.6 cooled 6 melts of about 100 atoms (starting temperature 3700 to 4400 K) at 100 to 120 K/ps, with its pressure corrected to DFT's, to 45% of their starting temperature, and then to 300 K in a few ps. VASP, in r²SCAN+rVV10 without spin, then relaxed each glass's atoms and volume at 0 K. Springs kept the hot anions from pairing. So fast a quench leaves more disorder than a real glass has, and the composition may really crystallise or unmix.", "caution": "Some of these results are doubtful; see the notes after them.", "cell": "Number 2 of 6. One cell's values scatter about the glass's.", "atoms_in_the_cell": {"B": 8, "La": 6, "O": 61, "Si": 18, "Sr": 4}, "structure": {"method": "A learned potential's quench, last relaxed in r²SCAN+rVV10 by our DFT code.", "cubic_cell_side_angstrom": 10.966, "positions_angstrom": {"B": [[3.34, 7.47, 1.85], [5.01, 4.09, 0.13], [8.46, 1.51, 3.45], [0.55, 4.55, 9.27], [10.79, 2.31, 5.6], [4.67, 9.51, 7.53], [2.33, 2.37, 2.14], [0.44, 8.21, 3.88]], "La": [[3.25, 5.95, 8.9], [0.73, 5.44, 3.99], [0.5, 7.2, 0.51], [8.45, 10.45, 10.89], [8.93, 10.02, 6.04], [3.95, 10.17, 0.75]], "O": [[10.85, 4.96, 1.85], [5.01, 4.72, 1.4], [4.86, 7.46, 10.04], [1.95, 7.93, 9.55], [5.29, 3.61, 5.87], [2.75, 10.51, 9.78], [10.95, 7.46, 2.85], [4.55, 1.0, 5.13], [1.39, 7.7, 4.69], [1.78, 1.57, 1.13], [10.64, 1.01, 10.44], [3.37, 9.08, 7.59], [10.76, 9.46, 4.13], [8.78, 9.37, 2.18], [10.31, 1.41, 6.34], [9.06, 6.55, 0.09], [10.19, 7.97, 7.78], [0.3, 3.24, 4.89], [6.43, 4.63, 3.81], [8.39, 7.86, 5.25], [7.65, 5.53, 6.46], [8.39, 2.71, 4.1], [6.39, 10.44, 4.04], [6.65, 7.41, 8.03], [4.99, 1.12, 2.54], [2.76, 6.16, 2.05], [2.66, 1.89, 3.37], [10.89, 10.86, 1.84], [4.78, 1.17, 10.5], [6.15, 3.41, 10.74], [1.28, 5.2, 10.16], [7.63, 1.21, 2.39], [3.85, 4.59, 3.82], [5.47, 5.04, 7.99], [6.29, 10.13, 1.37], [2.52, 3.67, 1.82], [3.31, 3.68, 7.69], [10.19, 6.04, 6.1], [5.15, 9.73, 6.25], [7.77, 5.21, 9.03], [3.91, 4.16, 10.35], [7.23, 8.61, 10.33], [9.31, 0.5, 3.87], [5.62, 2.41, 8.28], [9.48, 4.0, 10.63], [7.16, 0.51, 6.26], [4.59, 7.74, 2.27], [3.35, 10.28, 3.35], [8.29, 4.18, 1.96], [8.87, 5.37, 4.16], [0.89, 9.87, 8.1], [7.45, 1.32, 9.87], [10.32, 5.56, 8.79], [5.49, 9.62, 8.61], [0.52, 3.38, 8.71], [10.39, 9.01, 10.29], [10.26, 2.42, 1.67], [2.48, 8.36, 1.32], [1.47, 6.24, 7.34], [4.98, 6.3, 5.43], [9.28, 10.35, 8.33]], "Si": [[5.15, 4.86, 4.82], [3.64, 4.78, 2.23], [9.77, 3.94, 1.29], [6.05, 8.24, 9.33], [3.81, 0.78, 3.68], [6.35, 0.21, 2.57], [9.05, 5.44, 9.95], [10.9, 6.53, 7.48], [4.87, 3.58, 7.43], [10.47, 9.31, 8.73], [9.91, 10.19, 2.93], [0.16, 1.23, 0.95], [7.93, 4.18, 3.53], [5.85, 0.06, 5.5], [6.86, 5.83, 7.84], [5.99, 2.01, 9.87], [8.68, 6.33, 5.49], [2.26, 9.33, 8.83]], "Sr": [[7.03, 7.55, 1.59], [2.62, 2.13, 9.48], [9.44, 2.04, 8.6], [3.76, 8.25, 4.73]]}}, "density": {"method": "The volume that VASP's r²SCAN+rVV10 gave after the learned potential's quench.", "known_error": "It was 4% from the measured density (root mean square) in 45 oxide glasses and dense films.", "g_per_cm3": 3.47}, "thermal_conductivity": {"method": "Calculated by the harmonic theory of Allen and Feldman, in r²SCAN+rVV10 without spin, by our plane-wave PAW DFT code. That relaxed the cell's atoms again at its volume, to 0.003 eV/Å, and found its force constants by perturbation theory, at 500 eV and Γ. They were interpolated to 4×4×4 wavevectors, with the long-ranged forces of the Born charges. A mode's diffusivity sums its couplings to the others by the heat flux, and we gave that sum's delta function a Gaussian's standard deviation of 1.4 meV, which is four spacings of the lower half of the modes. The modes have Bose–Einstein statistics, and the structure is frozen at every temperature. Anharmonicity, the long free paths of sound waves, any electrons' heat and a film's interfaces are left out.", "known_error": "It usually reads low, and it failed its check on films. For about 55 bulk oxide glasses at room temperature, it gave a median 0.8 of the measured value, and 0.65 to 1.1 for eight in ten. About a quarter of those were measured as diffusivities, which we multiplied by our own heat capacities. For 19 oxide and nitride films the median was 0.8 too, but that range was 0.5 to 1.6, and it predicted the changes between one laboratory's films no better than assuming none. In–Zn and In–Ga–Zn oxides read 0.45 to 0.75, and no oxide of Hf or Zr could be checked. Other temperatures are nearly unchecked, and the cold values can be much lower still, as Si₃N₄'s was at 100 K.", "at_300_k_w_per_m_k": 0.586, "along_x_y_and_z_at_300_k_w_per_m_k": [0.595, 0.581, 0.581], "by_temperature_w_per_m_k": {"100 K": 0.336, "150 K": 0.435, "200 K": 0.502, "250 K": 0.55, "300 K": 0.586, "400 K": 0.635, "500 K": 0.667, "600 K": 0.687}}, "dielectric_response": {"method": "Perturbation theory in r²SCAN+rVV10 by our DFT code, on a shifted 2×2×2 mesh, with the ions' part from the harmonic modes at Γ. One soft mode can dominate that part in a cell.", "known_error": "These weren't themselves checked against measurements. In 356 oxide cells both constants were a median 2% above those of a method in VASP, whose static constant erred by about 25% against measured oxides. That one was 1.6 to 1.8 times too high for five of nine films with much La or Zr, and only 0.4 to 0.6 of the four highest measured constants, those of Nb₂O₅, SrTa₂O₆, LaLuO₃ and a bismuth borate.", "electronic_dielectric_constant": 2.72, "static_dielectric_constant": 8.87, "mean_born_charges_e": {"B": 2.1, "La": 3.94, "O": -1.77, "Si": 3.18, "Sr": 2.5}}, "notes_on_the_results": {"caution": ["In this cell, as last relaxed in r²SCAN+rVV10 by our DFT code, boron has only two neighbours within 2 Å at 1 of 8 sites. The learned potential's fast quench often leaves such atoms, which a real glass needn't have. In r²SCAN+rVV10, cells with them typically have a harmonic mode at 1,800 to 2,100 cm⁻¹, which cells without them lack."]}, "run_times": ["r²SCAN+rVV10 relaxation, perturbation theory with a field and Allen–Feldman sums in our DFT code (97 atoms): 476 s on 16 vCPUs (AMD EPYC)."]}